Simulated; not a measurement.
{"series": "Responses to fields and strains: AlN with n Be on cation sites and n Zr on cation sites, in a cell of 48 formula units, stress-free", "what_changes": "the number n", "about": "These values are gathered from the members' own records, and the series may have further members that aren't given here. A pair of members is compared in the methods that have both. The methods disagree on it if two put it in opposite orders, each by more than any stated margin, and it's otherwise too close to tell if one is within that margin. Signs are counted likewise. A percentage is null where the mean size is within the margin. Agreement between methods doesn't show that they're right.", "quantities": [{"quantity": "the wurtzite phase's static permittivity along c", "methods_and_checks": ["DFT, for one domain at 0 K, from structures that the learned potential PET-MAD proposed. Each functional has its own relaxations. Against measurements, the static permittivity of stress-free cells in r²SCAN+rVV10 had errors of −35 to +15% (9 values) in AlN and its alloys."], "members": [{"member": "n = 0 (Al48N48)", "r²SCAN+rVV10": 9.15, "r²SCAN": 9.17, "PBEsol": 9.79, "LDA": 9.53, "HSE06": 9.15}, {"member": "n = 2 (Al44Be2Zr2N48)", "r²SCAN+rVV10": 10.07, "r²SCAN": 10.09, "PBEsol": 10.75, "LDA": 10.48, "HSE06": 10.06}, {"member": "n = 4 (Al40Be4Zr4N48)", "r²SCAN+rVV10": 13.16, "r²SCAN": 13.48, "PBEsol": 13.65, "LDA": 13.27, "HSE06": 13.49}, {"member": "n = 6 (Al36Be6Zr6N48)", "note": "Its own record lists a doubt. The wurtzite phase's ions don't respond linearly to fields of ±1 MV/cm in r²SCAN+rVV10, so its linear values may hold only for much smaller ones. The wurtzite phase's ions don't respond linearly to strains of ±0.5% in r²SCAN+rVV10, so its linear values may hold only for much smaller ones.", "r²SCAN+rVV10": 19.55, "r²SCAN": 16.02, "PBEsol": 16.26, "LDA": 15.53, "HSE06": 15.93}, {"member": "n = 8 (Al32Be8Zr8N48)", "r²SCAN+rVV10": 15.61, "r²SCAN": 15.28, "PBEsol": 17.57, "LDA": 16.89, "HSE06": 15.21}, {"member": "n = 12 (Al24Be12Zr12N48)", "note": "No value in r²SCAN+rVV10. It had 1 of its 24 columns turn over."}], "agreement": {"margin": 0.05, "all methods": {"on_each_member's_sign": {"agree": 5, "disagree": 0}, "on_each_pair's_order": {"agree": 9, "disagree": 1}}, "r²SCAN against r²SCAN+rVV10": {"on_each_member's_sign": {"agree": 5, "disagree": 0}, "on_each_pair's_order": {"agree": 10, "disagree": 0}, "mean_difference": -0.7, "mean_absolute_difference_as_percent_of_the_mean_size": 6.2, "mean_absolute_difference_in_changes_between_members_as_percent_of_their_mean_size": 30.6}, "PBEsol against r²SCAN+rVV10": {"on_each_member's_sign": {"agree": 5, "disagree": 0}, "on_each_pair's_order": {"agree": 9, "disagree": 1}, "mean_difference": 0.096, "mean_absolute_difference_as_percent_of_the_mean_size": 10.5, "mean_absolute_difference_in_changes_between_members_as_percent_of_their_mean_size": 40.6}, "LDA against r²SCAN+rVV10": {"on_each_member's_sign": {"agree": 5, "disagree": 0}, "on_each_pair's_order": {"agree": 9, "disagree": 1}, "mean_difference": -0.368, "mean_absolute_difference_as_percent_of_the_mean_size": 9.2, "mean_absolute_difference_in_changes_between_members_as_percent_of_their_mean_size": 41.4}, "HSE06 against r²SCAN+rVV10": {"on_each_member's_sign": {"agree": 5, "disagree": 0}, "on_each_pair's_order": {"agree": 10, "disagree": 0}, "mean_difference": -0.74, "mean_absolute_difference_as_percent_of_the_mean_size": 6.5, "mean_absolute_difference_in_changes_between_members_as_percent_of_their_mean_size": 31.5}}}, {"quantity": "the wurtzite phase's e33, in C/m²", "methods_and_checks": ["DFT, for one domain at 0 K, from structures that the learned potential PET-MAD proposed. Each functional has its own relaxations. Against measurements, the constants e of stress-free cells in r²SCAN+rVV10 had errors of −13 to +24% (14 values) in AlN and its alloys."], "members": [{"member": "n = 0 (Al48N48)", "r²SCAN+rVV10": 1.51, "r²SCAN": 1.46, "PBEsol": 1.59, "LDA": 1.64, "HSE06": 1.53}, {"member": "n = 2 (Al44Be2Zr2N48)", "r²SCAN+rVV10": 1.66, "r²SCAN": 1.61, "PBEsol": 1.75, "LDA": 1.82, "HSE06": 1.69}, {"member": "n = 4 (Al40Be4Zr4N48)", "r²SCAN+rVV10": 1.89, "r²SCAN": 1.79, "PBEsol": 2.11, "LDA": 2.2, "HSE06": 1.88}, {"member": "n = 6 (Al36Be6Zr6N48)", "note": "Its own record lists a doubt. The wurtzite phase's ions don't respond linearly to fields of ±1 MV/cm in r²SCAN+rVV10, so its linear values may hold only for much smaller ones. The wurtzite phase's ions don't respond linearly to strains of ±0.5% in r²SCAN+rVV10, so its linear values may hold only for much smaller ones.", "r²SCAN+rVV10": 0.77, "r²SCAN": 1.46, "PBEsol": 2.42, "LDA": 2.49, "HSE06": 1.5}, {"member": "n = 8 (Al32Be8Zr8N48)", "r²SCAN+rVV10": 2.34, "r²SCAN": 2.34, "PBEsol": 2.41, "LDA": 2.47, "HSE06": 2.45}, {"member": "n = 12 (Al24Be12Zr12N48)", "note": "No value in r²SCAN+rVV10. It had 1 of its 24 columns turn over."}], "agreement": {"margin": 0.015, "all methods": {"on_each_member's_sign": {"agree": 5, "disagree": 0}, "on_each_pair's_order": {"agree": 6, "disagree": 4}}, "r²SCAN against r²SCAN+rVV10": {"on_each_member's_sign": {"agree": 5, "disagree": 0}, "on_each_pair's_order": {"agree": 9, "disagree": 0, "too_close_to_tell": 1}, "mean_difference": 0.098, "mean_absolute_difference_as_percent_of_the_mean_size": 10.9, "mean_absolute_difference_in_changes_between_members_as_percent_of_their_mean_size": 46.3}, "PBEsol against r²SCAN+rVV10": {"on_each_member's_sign": {"agree": 5, "disagree": 0}, "on_each_pair's_order": {"agree": 6, "disagree": 3, "too_close_to_tell": 1}, "mean_difference": 0.422, "mean_absolute_difference_as_percent_of_the_mean_size": 25.8, "mean_absolute_difference_in_changes_between_members_as_percent_of_their_mean_size": 93.7}, "LDA against r²SCAN+rVV10": {"on_each_member's_sign": {"agree": 5, "disagree": 0}, "on_each_pair's_order": {"agree": 6, "disagree": 4}, "mean_difference": 0.49, "mean_absolute_difference_as_percent_of_the_mean_size": 30.0, "mean_absolute_difference_in_changes_between_members_as_percent_of_their_mean_size": 95.5}, "HSE06 against r²SCAN+rVV10": {"on_each_member's_sign": {"agree": 5, "disagree": 0}, "on_each_pair's_order": {"agree": 10, "disagree": 0}, "mean_difference": 0.176, "mean_absolute_difference_as_percent_of_the_mean_size": 11.0, "mean_absolute_difference_in_changes_between_members_as_percent_of_their_mean_size": 44.6}}}, {"quantity": "the wurtzite phase's d33 with its plane clamped, in pm/V", "methods_and_checks": ["DFT, for one domain at 0 K, from structures that the learned potential PET-MAD proposed. Each functional has its own relaxations. Against measurements, the constants d of stress-free cells in r²SCAN+rVV10 had errors of −22 to +28% (9 values) in AlN and its alloys."], "members": [{"member": "n = 0 (Al48N48)", "r²SCAN+rVV10": 3.92, "r²SCAN": 3.81, "PBEsol": 4.48, "LDA": 4.43, "HSE06": 4.02}, {"member": "n = 2 (Al44Be2Zr2N48)", "r²SCAN+rVV10": 4.71, "r²SCAN": 4.56, "PBEsol": 5.4, "LDA": 5.4, "HSE06": 4.85}, {"member": "n = 4 (Al40Be4Zr4N48)", "r²SCAN+rVV10": 6.1, "r²SCAN": 5.78, "PBEsol": 7.43, "LDA": 7.44, "HSE06": 6.18}, {"member": "n = 6 (Al36Be6Zr6N48)", "note": "Its own record lists a doubt. The wurtzite phase's ions don't respond linearly to fields of ±1 MV/cm in r²SCAN+rVV10, so its linear values may hold only for much smaller ones. The wurtzite phase's ions don't respond linearly to strains of ±0.5% in r²SCAN+rVV10, so its linear values may hold only for much smaller ones.", "r²SCAN+rVV10": 3.02, "r²SCAN": 5.39, "PBEsol": 9.16, "LDA": 9.0, "HSE06": 5.64}, {"member": "n = 8 (Al32Be8Zr8N48)", "r²SCAN+rVV10": 8.64, "r²SCAN": 8.66, "PBEsol": 9.71, "LDA": 9.5, "HSE06": 9.17}, {"member": "n = 12 (Al24Be12Zr12N48)", "note": "No value in r²SCAN+rVV10. It had 1 of its 24 columns turn over."}], "agreement": {"margin": 0.05, "all methods": {"on_each_member's_sign": {"agree": 5, "disagree": 0}, "on_each_pair's_order": {"agree": 7, "disagree": 3}}, "r²SCAN against r²SCAN+rVV10": {"on_each_member's_sign": {"agree": 5, "disagree": 0}, "on_each_pair's_order": {"agree": 8, "disagree": 2}, "mean_difference": 0.362, "mean_absolute_difference_as_percent_of_the_mean_size": 11.3, "mean_absolute_difference_in_changes_between_members_as_percent_of_their_mean_size": 41.4}, "PBEsol against r²SCAN+rVV10": {"on_each_member's_sign": {"agree": 5, "disagree": 0}, "on_each_pair's_order": {"agree": 7, "disagree": 3}, "mean_difference": 1.96, "mean_absolute_difference_as_percent_of_the_mean_size": 37.1, "mean_absolute_difference_in_changes_between_members_as_percent_of_their_mean_size": 87.9}, "LDA against r²SCAN+rVV10": {"on_each_member's_sign": {"agree": 5, "disagree": 0}, "on_each_pair's_order": {"agree": 7, "disagree": 3}, "mean_difference": 1.88, "mean_absolute_difference_as_percent_of_the_mean_size": 35.5, "mean_absolute_difference_in_changes_between_members_as_percent_of_their_mean_size": 86.4}, "HSE06 against r²SCAN+rVV10": {"on_each_member's_sign": {"agree": 5, "disagree": 0}, "on_each_pair's_order": {"agree": 8, "disagree": 2}, "mean_difference": 0.694, "mean_absolute_difference_as_percent_of_the_mean_size": 13.1, "mean_absolute_difference_in_changes_between_members_as_percent_of_their_mean_size": 41.1}}}, {"quantity": "the wurtzite phase's thickness coupling kt², in %", "methods_and_checks": ["DFT, for one domain at 0 K, from structures that the learned potential PET-MAD proposed. Each functional has its own relaxations. Against measurements, the coupling of stress-free cells in r²SCAN+rVV10 had errors of −4 to +94% (7 values) in AlN and its alloys."], "members": [{"member": "n = 0 (Al48N48)", "r²SCAN+rVV10": 6.8, "r²SCAN": 6.4, "PBEsol": 7.6, "LDA": 7.9, "HSE06": 7.1}, {"member": "n = 2 (Al44Be2Zr2N48)", "r²SCAN+rVV10": 8.1, "r²SCAN": 7.6, "PBEsol": 9.0, "LDA": 9.6, "HSE06": 8.4}, {"member": "n = 4 (Al40Be4Zr4N48)", "r²SCAN+rVV10": 9.0, "r²SCAN": 8.0, "PBEsol": 11.5, "LDA": 12.2, "HSE06": 8.9}, {"member": "n = 6 (Al36Be6Zr6N48)", "note": "Its own record lists a doubt. The wurtzite phase's ions don't respond linearly to fields of ±1 MV/cm in r²SCAN+rVV10, so its linear values may hold only for much smaller ones. The wurtzite phase's ions don't respond linearly to strains of ±0.5% in r²SCAN+rVV10, so its linear values may hold only for much smaller ones.", "r²SCAN+rVV10": 1.3, "r²SCAN": 5.3, "PBEsol": 13.3, "LDA": 14.0, "HSE06": 5.7}, {"member": "n = 8 (Al32Be8Zr8N48)", "r²SCAN+rVV10": 12.8, "r²SCAN": 13.0, "PBEsol": 13.1, "LDA": 13.6, "HSE06": 14.3}, {"member": "n = 12 (Al24Be12Zr12N48)", "note": "No value in r²SCAN+rVV10. It had 1 of its 24 columns turn over."}], "agreement": {"margin": 0.15, "all methods": {"on_each_member's_sign": {"agree": 5, "disagree": 0}, "on_each_pair's_order": {"agree": 6, "disagree": 4}}, "r²SCAN against r²SCAN+rVV10": {"on_each_member's_sign": {"agree": 5, "disagree": 0}, "on_each_pair's_order": {"agree": 10, "disagree": 0}, "mean_difference": 0.46, "mean_absolute_difference_as_percent_of_the_mean_size": 16.1, "mean_absolute_difference_in_changes_between_members_as_percent_of_their_mean_size": 42.5}, "PBEsol against r²SCAN+rVV10": {"on_each_member's_sign": {"agree": 5, "disagree": 0}, "on_each_pair's_order": {"agree": 6, "disagree": 4}, "mean_difference": 3.3, "mean_absolute_difference_as_percent_of_the_mean_size": 43.4, "mean_absolute_difference_in_changes_between_members_as_percent_of_their_mean_size": 99.6}, "LDA against r²SCAN+rVV10": {"on_each_member's_sign": {"agree": 5, "disagree": 0}, "on_each_pair's_order": {"agree": 6, "disagree": 4}, "mean_difference": 3.86, "mean_absolute_difference_as_percent_of_the_mean_size": 50.8, "mean_absolute_difference_in_changes_between_members_as_percent_of_their_mean_size": 102.8}, "HSE06 against r²SCAN+rVV10": {"on_each_member's_sign": {"agree": 5, "disagree": 0}, "on_each_pair's_order": {"agree": 10, "disagree": 0}, "mean_difference": 1.28, "mean_absolute_difference_as_percent_of_the_mean_size": 17.4, "mean_absolute_difference_in_changes_between_members_as_percent_of_their_mean_size": 40.5}}}, {"quantity": "the wurtzite phase's C33, in GPa", "methods_and_checks": ["DFT, for one domain at 0 K, from structures that the learned potential PET-MAD proposed. Each functional has its own relaxations. Against measurements, the stiffness of stress-free cells in r²SCAN+rVV10 had errors of −16 to +14% (19 values) in AlN and its alloys."], "members": [{"member": "n = 0 (Al48N48)", "r²SCAN+rVV10": 384.0, "r²SCAN": 384.0, "PBEsol": 354.0, "LDA": 371.0, "HSE06": 381.0}, {"member": "n = 2 (Al44Be2Zr2N48)", "r²SCAN+rVV10": 353.0, "r²SCAN": 352.0, "PBEsol": 324.0, "LDA": 338.0, "HSE06": 349.0}, {"member": "n = 4 (Al40Be4Zr4N48)", "r²SCAN+rVV10": 310.0, "r²SCAN": 310.0, "PBEsol": 284.0, "LDA": 296.0, "HSE06": 305.0}, {"member": "n = 6 (Al36Be6Zr6N48)", "note": "Its own record lists a doubt. The wurtzite phase's ions don't respond linearly to fields of ±1 MV/cm in r²SCAN+rVV10, so its linear values may hold only for much smaller ones. The wurtzite phase's ions don't respond linearly to strains of ±0.5% in r²SCAN+rVV10, so its linear values may hold only for much smaller ones.", "r²SCAN+rVV10": 255.0, "r²SCAN": 272.0, "PBEsol": 264.0, "LDA": 277.0, "HSE06": 266.0}, {"member": "n = 8 (Al32Be8Zr8N48)", "r²SCAN+rVV10": 271.0, "r²SCAN": 270.0, "PBEsol": 248.0, "LDA": 260.0, "HSE06": 267.0}, {"member": "n = 12 (Al24Be12Zr12N48)", "note": "No value in r²SCAN+rVV10. It had 1 of its 24 columns turn over."}], "agreement": {"margin": 1.5, "all methods": {"on_each_member's_sign": {"agree": 5, "disagree": 0}, "on_each_pair's_order": {"agree": 9, "disagree": 1}}, "r²SCAN against r²SCAN+rVV10": {"on_each_member's_sign": {"agree": 5, "disagree": 0}, "on_each_pair's_order": {"agree": 9, "disagree": 1}, "mean_difference": 3.0, "mean_absolute_difference_as_percent_of_the_mean_size": 1.2, "mean_absolute_difference_in_changes_between_members_as_percent_of_their_mean_size": 10.9}, "PBEsol against r²SCAN+rVV10": {"on_each_member's_sign": {"agree": 5, "disagree": 0}, "on_each_pair's_order": {"agree": 9, "disagree": 1}, "mean_difference": -19.8, "mean_absolute_difference_as_percent_of_the_mean_size": 7.4, "mean_absolute_difference_in_changes_between_members_as_percent_of_their_mean_size": 24.7}, "LDA against r²SCAN+rVV10": {"on_each_member's_sign": {"agree": 5, "disagree": 0}, "on_each_pair's_order": {"agree": 9, "disagree": 1}, "mean_difference": -6.2, "mean_absolute_difference_as_percent_of_the_mean_size": 4.8, "mean_absolute_difference_in_changes_between_members_as_percent_of_their_mean_size": 22.6}, "HSE06 against r²SCAN+rVV10": {"on_each_member's_sign": {"agree": 5, "disagree": 0}, "on_each_pair's_order": {"agree": 9, "disagree": 0, "too_close_to_tell": 1}, "mean_difference": -1.0, "mean_absolute_difference_as_percent_of_the_mean_size": 1.7, "mean_absolute_difference_in_changes_between_members_as_percent_of_their_mean_size": 9.7}}}]}